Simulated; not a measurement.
{"material": "amorphous HfSiO₄", "defect": "Ca in place of Hf", "method": "These results are calculated by density functional theory, in the hybrid HSE06 unless a key names another functional. The film is modelled by 6 periodic cells, with no surface, which were chosen from 8 for a low energy, a wide gap and few dangling bonds. First the learned potential PET-MAD-S 1.6 quenched them from the melt at about 70 K/ps, with springs to keep hot anions from pairing. r²SCAN then aged each by keeping whichever of over 100 local disturbances lowered it, and r²SCAN+rVV10 relaxed it to zero stress. Plain r²SCAN then relaxed its atoms once more. Each site is a random Hf atom of a cell. The film only relaxes about the defect, and isn't melted or annealed with it, so an impurity that was there during growth may be bonded otherwise. Our plane-wave PAW DFT code relaxed each charge at fixed volume and spin, first in r²SCAN (500 eV) from distorted starts and from the neighbouring charges' structures, and then in HSE06 (450 eV) from the best of those, at Γ. Spin–orbit coupling and zero-point motion are left out. Charged cells have Kumagai and Oba's correction, and vertical levels that of Gake et al., both in our own code, with the film's dielectric constants from perturbation theory in r²SCAN, at Γ in one to three of its cells.", "known_error": "In our tests, mostly on vacancies, H and main-group guests in oxides and nitrides, a site's thermodynamic level in HSE06 moved by 0.05 eV in VASP at the same structures (root mean square), by 0.2 in a cell four times as large, and by 0.2 with 60% more starts, which moved a mean of six sites by 0.1. Most hardly moved, and a few by 1 eV or more. Those starts moved HSE06's vertical levels by 0.4 eV, and formation energies in both HSE06 and r²SCAN by 0.2, apart from two sites in Si₃N₄. Where we compared them, HSE06's gaps of such cells lay from about 1.5 eV under measured ones (SiO₂ and AlN) to about 1 over (Nb₂O₅), so whether a level near an edge is in a real film's gap isn't settled.", "check_against_measurements": "In HSE06, eleven vertical levels in amorphous oxides were 0.9 eV from measured absorption, photoemission and detrapping energies (root mean square), which misses our bar of 0.6, though an absorption also has the attraction that these leave out. The error in a change was 1.2 eV, against 2.1 for predicting none. HSE06's thermodynamic levels in two silicate glasses failed against redox potentials in melts: under 80% of pairs were in order, and changes were worse than predicting none. A melt compensates each charge and these cells don't, and the errors follow the defect's charge, by about 1 eV for each unit.", "definitions": "A level is the Fermi level at which two relaxed charges are equal in energy, whatever barrier lies between them. A vertical level keeps the atoms of its first charge, and has no attraction between electron and hole. Each method's edges are its own highest filled and lowest empty levels of the same cell with nothing added. They can be tail states, and they and the film's own traps can lie on the miscoordinated atoms that a fast quench leaves. U is the level at which a charge gains an electron less that at which it loses one. It is given only at sites where every carrier is on or beside the defect, and the spin on the Ca changes in both steps with no bond between anions made or broken, so its mean needn't be the difference of the mean levels. A carrier counts as spread if under about half of it lies in a sphere of 15 atoms' volume. So small a cell can't hold a shallow, hydrogen-like state. A state with no unpaired electron is spin-restricted. Each method has its own state of each charge, which is the lowest that it found, except that one with a spread carrier has to be 0.7 eV lower to count, and one with a carrier trapped elsewhere 0.5 eV. Charges that weren't tried can be lower, as the film itself can trap further carriers. A bond is any contact within 0.45 Å of the covalent radii's sum that no third atom bridges at over 80°. Formation energies have the Fermi level at the method's own valence edge, and exchange atoms with fcc Ca and hcp Hf. They leave out what the glass itself gained, where undoing the defect shows a gain. If the Ca held all the change, its formal valence would be the charge plus 4. An atom's spin or share is that in its Voronoi cell.", "charges_tried": ["0", "−1", "−2"], "site": "1 of 6", "place_angstrom": [0.59, 6.2, 6.61], "bonds_of_the_Hf_that_was_there_in_r2scan": "O at 2.05, O at 2.07, O at 2.09, O at 2.11, O at 2.11, O at 2.21 Å", "the_host_cells_atoms_by_number_of_bonds_in_r2scan": {"Hf": {"5": 2, "6": 12, "7": 2, "8": 2}, "O": {"2": 36, "3": 31, "4": 5}, "Si": {"4": 17, "5": 1}}, "structure_before_relaxing_made_from_the_r2scan_host": {"lattice_angstrom": [[11.572, 0.355, 0.356], [0.357, 11.033, -0.283], [0.352, -0.285, 11.253]], "positions_angstrom": {"Hf1": [3.25, 3.2, 6.67], "Hf2": [8.77, 5.44, 6.01], "Hf3": [2.67, 8.62, 6.15], "Hf4": [2.84, 6.57, 9.41], "Hf5": [0.67, 9.71, -0.12], "Hf6": [3.5, 2.41, 3.36], "Hf7": [0.32, 1.63, 1.77], "Hf8": [6.57, 3.13, 6.55], "Hf9": [3.47, 0.75, 0.31], "Hf10": [0.49, 3.52, 4.79], "Hf11": [5.27, 6.72, 6.67], "Hf12": [10.59, 7.65, 10.1], "Hf13": [1.68, 0.74, 9.2], "Hf14": [11.48, 4.37, 10.07], "Hf15": [1.31, 0.48, 5.88], "Hf16": [6.05, 4.79, 9.26], "Hf17": [9.54, 1.51, 6.75], "O18": [0.95, 11.45, 3.17], "O19": [2.25, 2.2, 5.0], "O20": [1.36, 9.3, 1.7], "O21": [9.23, 7.22, 6.86], "O22": [10.44, 0.63, 1.52], "O23": [2.72, 4.37, 1.02], "O24": [3.57, 7.61, -0.39], "O25": [12.03, 2.6, 9.55], "O26": [6.79, 7.86, 6.3], "O27": [2.51, 6.87, 7.48], "O28": [1.27, 7.74, 10.05], "O29": [8.77, 8.81, 4.76], "O30": [7.35, 1.3, 6.93], "O31": [4.82, 6.25, 8.56], "O32": [0.79, 5.78, 1.98], "O33": [4.19, 7.6, 5.08], "O34": [7.98, 6.93, 1.69], "O35": [8.7, 7.55, 10.51], "O36": [-0.24, 2.93, 3.08], "O37": [8.14, 6.01, 4.29], "O38": [10.87, 5.4, 5.78], "O39": [4.35, 8.7, 7.47], "O40": [11.38, 2.32, 6.17], "O41": [5.96, 10.83, 7.88], "O42": [2.33, 1.64, 7.45], "O43": [4.88, 3.63, 7.69], "O44": [1.59, -0.82, 7.57], "O45": [10.54, 9.04, 8.75], "O46": [7.94, 2.31, 10.97], "O47": [0.63, 8.27, 6.69], "O48": [7.37, 4.51, 2.29], "O49": [1.61, 0.21, 11.35], "O50": [9.88, 5.38, 2.55], "O51": [4.13, 5.16, 5.46], "O52": [1.75, 9.58, 4.54], "O53": [8.53, -0.8, 2.84], "O54": [9.13, 0.39, 5.13], "O55": [3.86, 10.68, 9.33], "O56": [8.26, 9.83, 7.06], "O57": [7.31, 3.33, 8.68], "O58": [2.26, 4.65, 9.83], "O59": [8.8, 3.46, 6.42], "O60": [4.78, 4.02, 10.45], "O61": [3.35, 6.24, 2.9], "O62": [3.01, 2.12, 10.37], "O63": [1.59, 4.37, 6.51], "O64": [11.44, 6.11, 8.83], "O65": [4.05, 9.95, 0.64], "O66": [9.31, 1.62, 8.73], "O67": [11.15, 5.99, 11.46], "O68": [11.04, 9.53, 3.81], "O69": [12.18, 10.65, 9.55], "O70": [4.76, 1.98, 5.74], "O71": [7.08, 1.96, 2.25], "O72": [11.33, 11.1, 6.94], "O73": [7.05, 5.64, 10.69], "O74": [2.15, 4.15, 3.54], "O75": [9.59, 4.01, 9.84], "O76": [5.38, 1.24, 0.36], "O77": [3.33, -0.32, 5.83], "O78": [6.33, 10.63, 5.29], "O79": [10.3, 9.41, 0.4], "O80": [6.86, 3.3, 4.59], "O81": [6.02, 8.14, 0.68], "O82": [4.99, 3.48, 2.77], "O83": [5.7, 8.91, 9.7], "O84": [4.37, 0.65, 3.6], "O85": [2.46, 1.77, 1.84], "O86": [7.9, 0.17, 0.53], "O87": [1.85, 6.72, 5.0], "O88": [11.48, 3.96, 0.87], "O89": [6.81, 5.27, 6.91], "Si90": [6.59, 3.31, 3.01], "Si91": [7.07, 10.86, 6.71], "Si92": [3.26, 3.67, 10.72], "Si93": [2.26, 5.2, 2.3], "Si94": [9.12, -0.37, 1.41], "Si95": [0.91, 9.81, 3.16], "Si96": [11.12, 5.43, 1.56], "Si97": [4.96, 9.76, 8.54], "Si98": [8.31, 8.41, 6.26], "Si99": [9.52, 10.05, 4.04], "Si100": [4.74, 8.7, -0.11], "Si101": [7.26, 7.19, 0.26], "Si102": [11.75, 9.94, 8.05], "Si103": [6.94, 1.49, 0.7], "Si104": [8.58, 2.77, 9.56], "Si105": [3.35, 6.29, 4.53], "Si106": [4.61, 0.39, 5.17], "Si107": [8.31, 5.74, 2.7], "Ca108": [0.59, 6.2, 6.61]}}, "gap_in_hse06_ev": 5.88, "gap_in_r2scan_ev": 4.72, "levels": [{"charges": "0/−1", "above_valence_edge_in_hse06_ev": 2.2, "below_conduction_edge_in_hse06_ev": 3.68, "above_valence_edge_in_r2scan_ev": 1.16, "notes_on_hse06": ["Here the spin changes on the atoms beside the Ca, and hardly on the Ca itself."]}, {"charges": "−1/−2", "above_valence_edge_in_hse06_ev": 1.68, "below_conduction_edge_in_hse06_ev": 4.2, "above_valence_edge_in_r2scan_ev": 0.96, "notes_on_hse06": ["Here the spin changes on the atoms beside the Ca, and hardly on the Ca itself."]}, {"charges": "0/−2", "above_valence_edge_in_hse06_ev": 1.94, "below_conduction_edge_in_hse06_ev": 3.94, "above_valence_edge_in_r2scan_ev": 1.06}], "vertical_levels": [{"from_charge": "−1", "to_charge": "−2", "above_valence_edge_in_hse06_ev": 3.78, "below_conduction_edge_in_hse06_ev": 2.1}], "states_in_hse06": [{"charge": "0", "unpaired_electrons": 0, "carriers": "on or beside the defect", "lowest_of_the_charges_tried_at_fermi_levels": "below 1.94 eV", "formation_energy_in_r2scan_ev": 5.18, "bonds_of_the_added_Ca": "O at 2.24, O at 2.32, O at 2.35, O at 2.37, O at 2.45, O at 2.45, O at 2.49, O at 2.82 Å", "new_bonds_between_anions": ["O47–O87 at 1.44 Å"], "other_minima": [{"uncorrected_energy_over_this_in_hse06_ev": 0.31, "unpaired_electrons": 0}, {"uncorrected_energy_over_this_in_hse06_ev": 1.11, "unpaired_electrons": 2, "carriers": "some trapped elsewhere in the film"}], "unpaired_electrons_tried_in_either_method": [0, 2], "starts": {"HSE06": 4, "r²SCAN": 24}, "largest_force_ev_per_angstrom": 0.056, "relaxed_positions_of_atoms_that_moved_over_0.15_angstrom": {"Hf2": [8.69, 5.41, 5.88], "Hf3": [2.81, 8.72, 6.07], "Hf4": [2.73, 6.63, 9.27], "Hf10": [0.57, 3.67, 4.92], "Hf12": [10.74, 7.61, 10.17], "O24": [3.57, 7.61, -0.57], "O26": [6.78, 7.79, 6.13], "O27": [2.26, 7.31, 7.48], "O31": [4.62, 6.15, 8.4], "O33": [4.05, 7.41, 5.06], "O34": [8.0, 6.89, 1.54], "O36": [0.03, 3.07, 3.09], "O37": [8.03, 6.06, 4.18], "O38": [10.66, 5.25, 5.69], "O39": [4.48, 8.7, 7.38], "O44": [1.44, -0.98, 7.63], "O45": [11.08, 8.79, 8.42], "O47": [1.42, 7.55, 4.93], "O51": [4.22, 5.01, 5.46], "O52": [1.66, 9.79, 4.63], "O63": [1.64, 4.19, 6.61], "O64": [11.4, 6.1, 9.02], "O69": [12.01, 10.87, 9.69], "O73": [7.08, 5.75, 10.45], "O74": [2.36, 4.18, 3.63], "O87": [1.76, 6.16, 4.96], "Si101": [7.31, 7.23, 0.11], "Si102": [11.77, 10.22, 8.22], "Si105": [3.37, 6.0, 4.48], "Ca108": [0.1, 6.56, 6.6]}}, {"charge": "−1", "unpaired_electrons": 1, "carriers": "on or beside the defect", "formation_energy_in_r2scan_ev": 6.34, "correction_included_in_hse06_ev": 0.34, "bonds_of_the_added_Ca": "O at 2.26, O at 2.27, O at 2.30, O at 2.33, O at 2.42, O at 2.46, O at 2.65 Å", "atoms_with_most_spin": [{"atom": "O47", "spin": 0.69, "from_the_added_atom_angstrom": 2.3, "bonds": "Si at 1.74, Ca at 2.27, Hf at 2.29 Å"}, {"atom": "O45", "spin": 0.23, "from_the_added_atom_angstrom": 2.9, "bonds": "Si at 1.65, Hf at 2.04 Å"}], "other_minima": [{"uncorrected_energy_over_this_in_hse06_ev": 0.08, "unpaired_electrons": 1}, {"uncorrected_energy_over_this_in_hse06_ev": 0.49, "unpaired_electrons": 1}], "unpaired_electrons_tried_in_either_method": [1], "starts": {"HSE06": 3, "r²SCAN": 12}, "largest_force_ev_per_angstrom": 0.042, "relaxed_positions_of_atoms_that_moved_over_0.15_angstrom": {"Hf12": [10.71, 7.53, 10.19], "O27": [2.3, 7.25, 7.62], "O28": [1.25, 7.71, 10.23], "O31": [4.67, 6.2, 8.45], "O38": [10.68, 5.24, 5.58], "O45": [10.92, 8.83, 8.63], "O47": [0.41, 8.58, 6.37], "O64": [11.34, 6.02, 9.02], "O72": [11.39, 11.31, 7.08], "O73": [7.03, 5.72, 10.54], "O87": [1.95, 6.87, 5.02], "Si102": [11.85, 10.06, 8.05], "Ca108": [0.29, 6.33, 6.57]}}, {"charge": "−2", "unpaired_electrons": 0, "lowest_of_the_charges_tried_at_fermi_levels": "above 1.94 eV", "formation_energy_in_r2scan_ev": 7.31, "correction_included_in_hse06_ev": 0.99, "bonds_of_the_added_Ca": "O at 2.21, O at 2.28, O at 2.28, O at 2.30, O at 2.36, O at 2.71, O at 2.79 Å", "unpaired_electrons_tried_in_either_method": [0], "starts": {"HSE06": 2, "r²SCAN": 10}, "largest_force_ev_per_angstrom": 0.02, "relaxed_positions_of_atoms_that_moved_over_0.15_angstrom": {"O24": [3.47, 7.8, -0.46], "O27": [2.86, 6.91, 7.41], "O31": [4.91, 6.31, 8.7], "O38": [10.65, 5.19, 5.55], "O44": [1.79, -0.61, 7.57], "O47": [0.82, 8.4, 6.99], "O64": [11.28, 6.05, 8.94], "O87": [1.88, 6.95, 4.97], "Si102": [11.62, 9.93, 8.15], "Ca108": [0.3, 6.31, 6.47]}}]}